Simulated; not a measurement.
{"formula": "EuSb2O4Cl", "space_group": "P4/mmm", "property": "Mössbauer parameters", "of": {"nucleus": "121Sb"}, "method": {"name": "r²SCAN", "program": "dft", "known_error": "In our tests its isomer shifts missed 16 measured ones by 0.5 mm/s on average, and its quadrupole couplings missed 83 measured ones of various elements, three of them Sb's, by 10% in the median."}, "notes": ["The parameters are for atoms at rest. Velocities are for the γ ray of 37.13 keV. The coupling is eQVzz, for the ground level's tabulated quadrupole moment Q of −543 mb (Stone, IAEA, INDC(NDS)-0833, 2021).", "The hyperfine field rests on the calculated magnetic order, leaves out its orbital and dipolar parts, and isn't given as a value. At Sb in Pd₂MnSb it was 15% too large (Phys. Rev. C 13, OSTI 7362589).", "The isomer shift is against InSb, from the density at the nucleus by a straight line that is fitted to the measured shifts of 16 sites. In our tests that line put InSb itself at +0.47 mm/s, and not at zero. How well it ranks similar crystals hasn't been tested.", "Spin–orbit coupling is left out, which can move the gradients at and beside Eu and Sb. In our tests it moved some heavy elements' by next to nothing, and Bi's in Bi₂Se₃ by over half.", "The gradients are those of the magnetic state, whose order, uneven filling of the orbitals or slight distortion can give a site a gradient or an asymmetry that the structure's symmetry forbids.", "The remaining notes are on the crystal's structure and ground state.", "r²SCAN puts Eu's filled 4f levels too high, which narrows the gap of a compound of divalent Eu or closes it, and its volume can be 5% too small. It also binds trivalent Eu too weakly, by about 0.6 eV for each Eu atom beyond its usual error, in our test against measurement.", "Beside the open 4f shell of trivalent Ce, Eu or Yb, the gap in r²SCAN usually opens at the 4f levels, and was 4 to 8 times too narrow in our tests on five oxides.", "r²SCAN can choose the wrong magnetic order, or give one to a crystal that really has none."], "caution": "The crystal's structure or ground state is in some doubt; see the notes after the results.", "values": {"sites": {"Sb": {"isomer_shift_mm_per_s": -6.65, "quadrupole_coupling_mm_per_s": 7.65, "Vzz_1e21_V_per_m2": -17.5, "asymmetry": 0, "Vzz_axis": "along c", "contact_hyperfine_field_T": null}}}, "structure": {"cell": {"a": 3.799, "c": 8.86}, "sites": [["Eu", "1a", 0, 0, 0], ["Sb", "2h", 0.5, 0.5, 0.2806], ["O", "4i", 0, 0.5, 0.1644], ["Cl", "1b", 0, 0, 0.5]], "relaxed_in": "r²SCAN", "starting_structure": "a calculated one from the Alexandria database"}, "ground_state": {"method": "r²SCAN", "program": "dft", "energy_above_hull_meV_per_atom": 33, "magnetic_order": "antiferromagnetic"}, "notes_on_the_results": {"notes": ["At Sb the calculation gives a contact hyperfine field of zero.", "By Löwdin's projections, Sb's valence shell holds 1.76 s and 1.79 p electrons, of which the p orbital along the axis of Vzz holds 0.73 electrons, and the two across it 0.53 each on average. These counts move charge from anions to cations, so they compare only between sites with like neighbours, and to about 0.03 electron. In our tests such counts followed large changes of a gradient, but not always those of about 10%. In a few test crystals an s electron was worth about −19 mm/s of shift, and a p electron +1.", "The remaining notes are on the crystal's structure and ground state.", "Another structure of this formula, one built by analogy with a form of YSb₂O₄Cl, in space group P42_12, lies 32 meV per atom below the crystal.", "Its Eu has a moment of about 6 μB, which marks it as trivalent, or nearly so. The real trivalent ion has no moment in its ground state, since its orbital moment, which is left out here, cancels its spin. r²SCAN also puts its one empty majority-spin 4f level at or just above the Fermi level, which closes any real gap or makes it far too narrow."]}, "run_times": {"this_property": ["r²SCAN single point with electric field gradients (16 atoms, 400 k-points, spin-polarised): 19 s on 16 vCPUs (Intel Xeon).", "r²SCAN single point (16 atoms, 400 k-points, spin-polarised): 34 s on 16 vCPUs (Intel Xeon).", "Together these used 14 vCPU-minutes."]}}